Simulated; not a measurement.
{"formula": "ZnIn2Se4", "space_group": "I-4", "property": "Pockels effect", "method": {"name": "r²SCAN perturbation theory for χ⁽²⁾, the Raman tensors and the Born charges, and r²SCAN+rVV10 finite displacements for the vibrations at Γ, in a clamped cell at 0 K and at low optical frequency", "program": "The DFT code, with our own scripts for combining those by Veithen, Gonze and Ghosez's formula", "known_error": "In our tests on three crystals whose gaps in r²SCAN are under 1.5 eV, CdSe's r was 0.9 times the measured one, GaAs's 1.4 times, and CuCl's had the wrong sign."}, "notes": ["r is in Voigt's notation, with x, y and z along a, b and c. Symmetry gives the entries that aren't listed, and all change sign in the inverted crystal.", "Each largest value is over all polarisations of the light and directions of the field. The field's sense, which isn't given, is the one that makes r positive, and its parts' signs follow that.", "A field E changes the refractive index n by −n³rE/2.", "The remaining notes are on the crystal's structure and ground state.", "The gap in r²SCAN+rVV10 is typically 20 to 30% too narrow, by our tests."], "values": {"largest_r_pm_per_V": 4.44, "largest_n3r_pm_per_V": 80.0, "largest_n3r_over_the_permittivity_along_the_field_pm_per_V": 7.82, "of_the_largest_r": {"light_polarised": "at θ = 59° from z and φ = 44° from x", "field": "at θ = 46° from z and φ = 42° from x", "electrons_part_pm_per_V": 3.82, "ions_part_pm_per_V": 0.62, "clamped_permittivity_along_the_field": 10.3, "vibrations_that_give_most": [{"frequency_cm-1": 100, "part_pm_per_V": 0.58, "kinetic_energy": "52% on In and 48% on Se"}, {"frequency_cm-1": 199, "part_pm_per_V": -0.45, "kinetic_energy": "67% on Se and 32% on In"}, {"frequency_cm-1": 201, "part_pm_per_V": -0.28, "kinetic_energy": "54% on Se and 43% on In"}]}, "r_pm_per_V": {"r63": 4.15, "r41": 3.64, "r51": 0.28, "r13": 0.15}, "electrons_parts_pm_per_V": {"r63": 3.33, "r41": 3.35, "r51": 0.02, "r13": 0.02}, "ions_parts_pm_per_V": {"r63": 0.82, "r41": 0.28, "r51": 0.26, "r13": 0.14}, "refractive_indices_for_light_polarised": {"across c": 2.624, "along c": 2.615}}, "structure": {"cell": {"a": 5.702, "c": 11.535}, "sites": [["Zn", "2a", 0, 0, 0], ["In", "2b", 0, 0, 0.5], ["In", "2c", 0, 0.5, 0.25], ["Se", "8g", 0.2153, 0.2635, 0.8685]], "relaxed_in": "r²SCAN+rVV10", "starting_structure": "a measured one from the Crystallography Open Database"}, "ground_state": {"method": "r²SCAN+rVV10", "program": "dft", "energy_above_hull_meV_per_atom": 0, "magnetic_order": "none"}, "notes_on_the_results": {"notes": ["The electrons' response keeps r²SCAN's own gap, which is about 1.5 eV on its k-mesh, though a mesh can miss the band edges. The cell is clamped, as above its acoustic resonances, so the part that a piezoelectric strain adds is left out.", "The product n³r is largest for about the same light and field as r.", "The ratio of n³r to the clamped permittivity along the field is largest for about the same light and field as r."]}, "run_times": {"this_property": ["r²SCAN DFPT Raman tensors and χ⁽²⁾ with their ground state (7 atoms, 4×4×4 k-mesh, 9×9×9 k-mesh for the density and further k-points of its own for the field's response): 4.8 min on 16 vCPUs (AMD EPYC).", "r²SCAN+rVV10 finite-difference Γ-point phonons with their ground state (7 atoms, 128 k-points): 55 s on 16 vCPUs (AMD EPYC).", "r²SCAN DFPT permittivity and Born charges with their ground state (7 atoms, 128 k-points, further k-points of its own for the field's response): 40 s on 16 vCPUs (AMD EPYC).", "Together these used 1.7 vCPU-hours."]}}